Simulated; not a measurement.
{"formula": "CaYbH2Cl2", "space_group": "P4mm", "property": "refractive index and optical absorption", "method": {"name": "r²SCAN by independent particles, moved to HSE06's gap, without excitons, local fields, phonons or spin–orbit coupling", "program": "dft", "known_error": "We have no test on compounds of ytterbium, and in our tests on 54 other crystals with direct gaps over 1.2 eV, it missed the refractive index measured below the gap by 3% on average."}, "notes": ["The onsets share the error of HSE06's gap. In our tests on two compounds of divalent ytterbium, HSE06's gap without spin–orbit coupling was 0.3 and 0.85 eV narrower than the measured one.", "HSE06 puts ytterbium's filled 4f levels too high, so a gap that starts from them is too narrow, and far too narrow with the coupling.", "The remaining notes are on the crystal's structure and ground state.", "r²SCAN binds trivalent Yb too weakly, by about 0.6 eV for each Yb atom beyond its usual error, and divalent YbCl₂ by 0.4, in our tests against measurement.", "r²SCAN puts ytterbium's filled 4f states too high, so the real gap may be much wider than r²SCAN's.", "The ground state's two gaps alone don't show whether spin–orbit coupling has inverted the bands.", "With spin–orbit coupling a gap in r²SCAN is usually too narrow, unless the bands are inverted, so it needn't be nearer the real one than the gap without."], "caution": "Some of these results are doubtful; see the notes after them.", "values": {"refractive_index_at_long_wavelengths": 1.96, "electronic_permittivity": 3.84, "refractive_index_at_589_nm": 2.04, "refractive_index_at_589_nm_by_polarisation": {"across c": 2.06, "along c": 2.0}, "birefringence_at_long_wavelengths": 0.035, "birefringence_at_589_nm": 0.055, "abbe_number": null, "onset_of_direct_absorption_at_1_per_μm_eV": 2.67, "onset_above_band_gap_eV": 0.04, "onset_of_direct_absorption_at_10_per_μm_eV": 3.49, "direct_absorption_at_589_nm_per_μm": 0, "efficiency_of_an_ideal_solar_cell_0.5_μm_thick_by_direct_absorption_percent": 9.0}, "structure": {"cell": {"a": 3.781, "c": 6.89}, "sites": [["Ca", "1a", 0, 0, 0], ["Yb", "1b", 0.5, 0.5, 0.3836], ["H", "2c", 0.5, 0, 0.1946], ["Cl", "1a", 0, 0, 0.5381], ["Cl", "1b", 0.5, 0.5, 0.8422]], "relaxed_in": "r²SCAN", "starting_structure": "a calculated one from the Open Quantum Materials Database"}, "ground_state": {"method": "r²SCAN", "program": "dft", "energy_above_hull_meV_per_atom": 4, "magnetic_order": "none"}, "notes_on_the_results": {"notes": ["The shift to HSE06's gap, of 2.08 eV, is probably set by d or f levels. It would then be false for the other transitions, and this spectrum far from the real one.", "Every transition is moved up by 2.08 eV, which makes the least direct gap 2.65 eV, as in HSE06. The band gap in HSE06 is 2.63 eV, and without phonons nothing is absorbed between the two.", "The transition across r²SCAN's least direct gap, at Z, is weak: its Kane energy 2|p|²/m is 0.07 eV, as a mean over polarisations (0.10 across c and 0.00 along c). That is summed over the 2 transitions within about 0.03 eV of the lowest. No transition at that point up to 3.0 eV higher has a mean Kane energy of 1 eV.", "Some polarisation reaches 1 per μm at 2.66 eV, and at 2.84 eV all of them do, a spread of 0.19 eV. By axis, it is first reached at 2.66 eV across c and 2.84 eV along c.", "Up to 10 eV, the mean ε₂, smoothed by 0.1 eV, has peaks of 2.0 at 4.1 eV and 7.3 at 8.4 eV.", "The mean index rises by 0.1029 from 656 to 486 nm, for an Abbe number of 10.1, which doesn't count, since the crystal absorbs at or near those wavelengths.", "Sunlight (AM1.5G) offers 4.8 mA/cm² above the band gap of 2.63 eV, of which a film 500 nm thick on a mirror, with no reflection at its front, absorbs 4.2. With only the radiative loss of a perfect absorber with that gap, a film's efficiency would be 9.0%. That is as uncertain as the absorption near the edge.", "The shift exceeds the gap that it corrects, so the strength of the absorption near the edge is uncertain. r²SCAN misplaces the f levels of Yb, so the transitions from or to them are unreliable.", "Spin–orbit coupling, which is left out, narrows the least direct gap by 0.61 eV, and may move the onsets by as much. The absorption at 589 nm could then be much stronger. A solar cell's efficiency could be far from this one."]}, "run_times": {"this_property": ["HSE06 single point with band energies (6 atoms, 144 k-points, bands at 3 k-points): 59 s on 16 vCPUs (Intel Xeon).", "r²SCAN single point with independent-particle optics (6 atoms, 405 k-points, 56 bands, k·p interpolation between the k-points): 41 s on 4 vCPUs (Intel Xeon).", "r²SCAN single point with independent-particle optics (6 atoms, 405 k-points, 1 k-point for the optics, 19 empty bands): 28 s on 4 vCPUs (Intel Xeon).", "Together these used 20 vCPU-minutes."]}}